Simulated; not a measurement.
{"material": "amorphous SiO₂/largely crystalline HfO₂ with an oxide layer of 75% Ge and 25% Gd", "family": "dipole layers between amorphous silica and largely crystalline hafnia", "design": {"dopant": "Gd", "codopant": "Ge", "share": 75}, "added_cations_1e14_per_cm2": {"Gd": 1.81, "Ge": 5.44}, "method": "Learned potentials made this structure. NEP89 quenched the two films, and PET-MAD relaxed them, and then, with every mass set to 25 u, melted the middle of the stack at 5000 K, held it at 3200 K for 4.5 ps, cooled it to 1400 K in 9 ps and then to 100 K, and relaxed it. r²SCAN in VASP at 420 eV (PAW, Γ point, dipole correction) then relaxed it for up to 12 steps, towards 0.12 eV/Å. Atoms tagged 0 stayed where the potentials put them, and those tagged 2 moved as one body. A threshold shift is the vacuum step of a blank, which is the same stack with a layer of HfO₂, less this stack's. The learned potential is poor for open 4f shells, so it melted Y in place of Gd, and only the DFT relaxation tells the two apart. There Gd is trivalent, with its 4f electrons held in the core, so their levels are left out of the gap. Our DFT code has no PAW file of Eu, Gd or Yb with 4f in the core, so VASP calculated these cells. The undoped ones are our DFT code's.", "check_against_measurements": "This method missed its check: for six elements, differences between mean shifts were 0.32 V off, where 0.25 was allowed and predicting no change gives 0.44. That supports a large change's direction, and not its size. The other quantities are unchecked. Measured with Gd alone, in other stacks: about −0.35 V from a cap of unknown dose, though +0.11 V without the gate's silicon overlayer (Caraveo-Frescas et al., Applied Physics Letters, 2012). No measured shift was compared for Ge.", "limits": "There is no silicon channel, gate metal or fixed charge, and the layer was put at the interface by hand. The potentials have no explicit long-range electrostatics. PET-MAD's energies favour large dipoles more than r²SCAN's do, so it probably exaggerates differences between layers. The slab's free faces can set its gap. The melt's height is fixed by an assumed volume for each oxide, which the added thickness mostly repeats.", "note": "This is one small glass. Its step scatters from glass to glass by 0.6 to 1.2 V, depending on the layer, so only the mean of many is a prediction. A state's shares are of its weight inside VASP's PAW spheres, and another division would give other shares.", "zero_of_the_shifts": "The blank only adds HfO₂ to HfO₂, which should shift nothing, yet its vacuum step lies 0.26 ± 0.05 V from that of the stack with no layer, for an unknown cause. So the zero of these shifts is unsure by about that much, and those from the blank were mostly more negative than the measured ones. This layer's mean shift is negative from the blank and positive from the stack with no layer, so the calculation doesn't show which way it moves a threshold.", "threshold_shift_of_all_cells_V": {"mean": -0.176, "standard_error": 0.08, "cells": 125, "mean_from_the_stack_with_no_layer": 0.092}, "r2SCAN": {"vacuum_step_hafnia_less_silica_eV": -2.084, "slab_gap_eV": 4.01, "highest_filled_state_shares": {"O": 0.97, "Si": 0.01, "Hf": 0.0, "Ge": 0.0, "Gd": 0.02}, "lowest_empty_state_shares": {"O": 0.21, "Si": 0.0, "Hf": 0.73, "Ge": 0.05, "Gd": 0.0}, "threshold_shift_V": 1.2, "largest_force_left_eV_per_angstrom": 0.118, "dopants": {"Gd": {"effective_coordination_number": 4.48, "oxygen_bond_angstrom": 2.227, "share_of_its_oxygens_on_Si": 0.57, "share_of_its_oxygens_on_Hf": 0.43}, "Ge": {"effective_coordination_number": 4.1, "oxygen_bond_angstrom": 1.767, "share_of_its_oxygens_on_Si": 0.13, "share_of_its_oxygens_on_Hf": 0.87}}, "Si_O_Si_bridges": 44, "oxygens_on_one_Si": 8, "O_O_bonds": 0}, "structure_from_the_learned_potentials": {"cell_angstrom": [10.5, 10.5, 29.0], "elements": "O Si O O O O Si O O O Si O O Si O O Si Si Si O O Si O O O Si Si O Si O O O Si O O Si Si O O Si O Si O Si O O O O Si Si O O Si O O Si O O Si O O O O O O O Si O O O Si O O O Hf O O O O O Hf O O Hf O O Hf O O O Hf O O O Hf O O O Hf O Hf O O O O O O O O O O O Hf O O Hf Hf Hf O O Hf O O Hf Hf Hf Hf Hf Hf Hf O O O Hf Hf Hf O O O O O O Hf O O Ge O O O O O O Ge O O Ge O O O Ge Gd Gd O O Ge O Ge", "tags": "01001000101100110111010010110011010010011000100000010010000101110110111111221222111211221221211221211122211212222211212222212122211111112111121211111111111111111111111", "positions_angstrom": [[7.891, 5.193, 6.283], [9.346, 1.756, 10.167], [6.822, 0.282, 8.013], [1.609, 0.13, 7.964], [4.007, 2.803, 9.722], [0.536, 1.276, 5.842], [8.693, 3.921, 6.948], [8.406, 7.182, 7.985], [1.605, 1.64, 10.286], [0.491, 7.145, 7.877], [8.931, 4.67, 10.047], [7.791, 1.776, 9.833], [2.058, 3.404, 5.334], [9.74, 7.282, 8.923], [9.758, 6.086, 10.062], [7.002, 8.781, 9.845], [4.563, 2.6, 8.222], [2.435, 8.416, 11.326], [0.143, 3.895, 15.175], [7.436, 4.914, 10.574], [5.439, 8.671, 7.716], [9.892, 9.386, 11.09], [3.94, 5.146, 5.195], [1.858, 6.798, 5.604], [2.959, 5.169, 9.862], [4.308, 0.776, 5.893], [6.067, 5.758, 10.838], [0.898, 9.004, 11.541], [6.03, 9.64, 8.867], [7.02, 7.79, 5.81], [3.39, 9.648, 11.689], [2.81, 3.533, 12.036], [7.302, 1.797, 8.279], [9.801, 8.76, 9.593], [4.41, 7.724, 5.449], [0.564, 7.515, 6.281], [7.051, 8.536, 11.46], [9.622, 7.086, 5.653], [4.414, 2.258, 5.145], [3.672, 4.009, 10.759], [9.742, 0.577, 11.259], [1.221, 1.483, 8.766], [6.127, 2.892, 8.32], [3.434, 6.524, 5.931], [1.707, 9.157, 19.244], [3.928, 3.719, 7.267], [5.436, 10.142, 5.536], [4.317, 1.161, 7.485], [8.194, 6.815, 6.404], [3.628, 3.622, 5.678], [8.135, 2.38, 6.995], [8.336, 7.369, 15.665], [0.884, 2.815, 6.263], [3.536, 6.479, 7.54], [10.057, 1.432, 8.778], [1.424, 10.497, 6.342], [8.848, 4.271, 8.508], [2.868, 0.084, 5.605], [5.616, 8.594, 6.1], [9.65, 3.304, 10.779], [0.703, 9.109, 6.023], [6.746, 7.436, 17.974], [9.72, 5.156, 15.632], [5.036, 10.428, 9.886], [10.112, 3.799, 6.174], [5.029, 4.665, 11.483], [3.631, 6.479, 9.167], [1.507, 2.741, 7.779], [5.232, 6.383, 9.573], [8.618, 8.784, 11.907], [4.797, 10.463, 11.526], [2.871, 7.761, 9.884], [3.66, 10.325, 17.186], [2.812, 9.136, 14.463], [10.152, 0.618, 22.326], [8.405, 10.002, 22.039], [6.357, 9.397, 15.556], [6.653, 9.68, 23.851], [8.404, 7.279, 21.847], [8.4, 2.029, 21.84], [8.478, 2.538, 19.696], [0.615, 7.458, 14.664], [1.53, 1.052, 18.286], [4.902, 8.533, 23.428], [6.591, 3.391, 19.761], [10.143, 6.136, 20.261], [1.401, 8.534, 23.432], [1.401, 4.756, 22.042], [0.898, 9.559, 16.63], [4.902, 10.003, 22.036], [8.401, 3.28, 23.426], [6.696, 10.093, 17.887], [8.402, 4.754, 22.039], [4.214, 1.004, 15.097], [5.787, 3.998, 17.196], [3.153, 1.987, 23.795], [3.156, 7.239, 23.804], [6.426, 0.842, 20.202], [6.652, 5.868, 22.33], [3.132, 6.468, 20.096], [5.588, 0.552, 16.392], [8.889, 1.305, 18.037], [4.9, 4.755, 22.04], [6.649, 7.24, 23.799], [6.651, 1.988, 23.793], [10.197, 3.464, 19.615], [3.35, 0.844, 20.131], [4.898, 7.28, 21.844], [9.016, 9.244, 17.05], [4.9, 2.029, 21.839], [10.148, 1.986, 23.798], [1.401, 10.004, 22.039], [3.151, 0.618, 22.324], [1.398, 7.282, 21.849], [6.953, 1.99, 15.86], [10.331, 10.234, 18.411], [8.403, 8.532, 23.43], [1.352, 2.412, 19.785], [3.15, 9.68, 23.852], [1.398, 2.031, 21.842], [4.9, 3.28, 23.425], [10.154, 9.679, 23.855], [10.149, 7.237, 23.808], [2.912, 5.297, 16.648], [10.151, 5.87, 22.333], [1.254, 7.196, 19.65], [1.4, 3.282, 23.428], [6.654, 0.617, 22.324], [3.15, 5.87, 22.332], [10.399, 7.714, 16.45], [10.13, 0.882, 20.185], [3.057, 3.432, 19.612], [9.878, 8.518, 19.386], [2.363, 0.155, 15.497], [5.082, 6.96, 19.548], [4.83, 2.489, 19.824], [6.651, 4.428, 23.853], [6.678, 5.969, 20.208], [3.176, 6.405, 15.112], [4.29, 3.912, 15.891], [4.641, 5.486, 18.024], [10.151, 4.427, 23.855], [8.364, 7.133, 19.641], [3.15, 4.428, 23.855], [6.826, 8.484, 20.281], [8.276, 5.724, 16.43], [9.133, 6.379, 17.85], [1.948, 1.517, 14.072], [8.01, 3.701, 17.682], [4.472, 9.035, 19.3], [5.154, 2.085, 17.879], [4.723, 1.373, 12.257], [7.363, 8.579, 16.712], [6.554, 7.009, 11.759], [1.456, 6.695, 17.618], [6.104, 9.793, 19.471], [2.557, 7.22, 12.441], [1.512, 4.051, 16.06], [6.782, 5.092, 15.878], [8.472, 2.338, 16.646], [3.958, 2.657, 13.775], [1.0, 2.331, 12.277], [0.309, 3.848, 13.608], [6.037, 9.574, 12.158], [2.271, 7.523, 14.131], [9.881, 2.486, 15.667], [2.996, 10.222, 18.793]]}, "structure_after_r2SCAN": {"cell_angstrom": [10.5, 10.5, 29.0], "elements": "O Si O O O O Si O O O Si O O Si O O Si Si Si O O Si O O O Si Si O Si O O O Si O O Si Si O O Si O Si O Si O O O O Si Si O O Si O O Si O O Si O O O O O O O Si O O O Si O O O Hf O O O O O Hf O O Hf O O Hf O O O Hf O O O Hf O O O Hf O Hf O O O O O O O O O O O Hf O O Hf Hf Hf O O Hf O O Hf Hf Hf Hf Hf Hf Hf O O O Hf Hf Hf O O O O O O Hf O O Ge O O O O O O Ge O O Ge O O O Ge Gd Gd O O Ge O Ge", "tags": "01001000101100110111010010110011010010011000100000010010000101110110111111221222111211221221211221211122211212222211212222212122211111112111121211111111111111111111111", "positions_angstrom": [[7.891, 5.193, 6.283], [9.344, 1.77, 10.204], [6.822, 0.282, 8.013], [1.609, 0.13, 7.964], [4.024, 2.811, 9.723], [0.536, 1.276, 5.842], [8.693, 3.921, 6.948], [8.406, 7.182, 7.985], [1.689, 1.588, 10.26], [0.491, 7.145, 7.877], [8.944, 4.664, 10.049], [7.795, 1.757, 9.837], [2.058, 3.404, 5.334], [9.74, 7.282, 8.923], [9.756, 6.091, 10.064], [7.01, 8.788, 9.85], [4.563, 2.6, 8.222], [2.468, 8.43, 11.3], [0.602, 3.775, 15.117], [7.442, 4.904, 10.57], [5.439, 8.671, 7.716], [9.904, 9.364, 11.092], [3.94, 5.146, 5.195], [1.858, 6.798, 5.604], [2.966, 5.174, 9.883], [4.308, 0.776, 5.893], [6.08, 5.747, 10.838], [0.909, 8.956, 11.554], [6.03, 9.64, 8.867], [7.02, 7.79, 5.81], [3.356, 9.717, 11.671], [2.861, 3.476, 12.047], [7.302, 1.797, 8.279], [9.803, 8.758, 9.596], [4.41, 7.724, 5.449], [0.564, 7.515, 6.281], [7.056, 8.523, 11.46], [9.622, 7.086, 5.653], [4.414, 2.258, 5.145], [3.681, 4.002, 10.766], [9.772, 0.555, 11.265], [1.221, 1.483, 8.766], [6.127, 2.892, 8.32], [3.434, 6.524, 5.931], [2.34, 9.026, 19.219], [3.928, 3.719, 7.267], [5.436, 10.142, 5.536], [4.317, 1.161, 7.485], [8.194, 6.815, 6.404], [3.628, 3.622, 5.678], [8.135, 2.38, 6.995], [8.847, 7.323, 15.598], [0.884, 2.815, 6.263], [3.536, 6.479, 7.54], [10.069, 1.452, 8.819], [1.424, 10.497, 6.342], [8.848, 4.271, 8.508], [2.868, 0.084, 5.605], [5.616, 8.594, 6.1], [9.642, 3.31, 10.79], [0.703, 9.109, 6.023], [7.179, 7.409, 17.87], [10.248, 5.053, 15.648], [5.03, 10.414, 9.88], [10.112, 3.799, 6.174], [5.042, 4.657, 11.495], [3.639, 6.475, 9.161], [1.507, 2.741, 7.779], [5.238, 6.37, 9.576], [8.622, 8.779, 11.916], [4.805, 10.463, 11.51], [2.893, 7.78, 9.858], [4.237, 10.179, 17.131], [3.271, 9.082, 14.471], [10.763, 0.532, 22.249], [9.016, 9.916, 21.962], [6.842, 9.346, 15.429], [7.264, 9.594, 23.774], [9.014, 7.192, 21.77], [9.011, 1.942, 21.763], [8.932, 2.453, 19.635], [1.091, 7.362, 14.757], [2.109, 0.94, 18.189], [5.512, 8.446, 23.351], [7.09, 3.347, 19.791], [10.739, 6.053, 20.198], [2.012, 8.448, 23.355], [2.012, 4.669, 21.965], [1.421, 9.432, 16.642], [5.512, 9.917, 21.959], [9.012, 3.193, 23.349], [7.175, 10.071, 17.742], [9.013, 4.667, 21.962], [4.61, 1.031, 15.087], [6.287, 3.918, 17.129], [3.764, 1.901, 23.718], [3.767, 7.152, 23.727], [7.064, 0.779, 20.121], [7.263, 5.781, 22.253], [3.75, 6.374, 20.033], [6.07, 0.497, 16.252], [9.423, 1.162, 18.05], [5.51, 4.668, 21.963], [7.259, 7.153, 23.722], [7.262, 1.901, 23.716], [10.707, 3.295, 19.576], [3.948, 0.741, 20.073], [5.509, 7.193, 21.767], [9.507, 9.184, 17.004], [5.51, 1.942, 21.762], [10.759, 1.9, 23.721], [2.012, 9.918, 21.962], [3.762, 0.532, 22.247], [2.009, 7.195, 21.772], [7.509, 1.85, 15.762], [10.904, 10.145, 18.347], [9.014, 8.445, 23.353], [1.875, 2.275, 19.713], [3.761, 9.594, 23.775], [2.009, 1.945, 21.765], [5.511, 3.193, 23.348], [10.764, 9.592, 23.778], [10.76, 7.15, 23.731], [3.423, 5.236, 16.532], [10.762, 5.783, 22.256], [1.873, 7.082, 19.588], [2.011, 3.195, 23.351], [7.264, 0.53, 22.247], [3.761, 5.783, 22.255], [10.885, 7.62, 16.528], [10.812, 0.702, 20.141], [3.582, 3.305, 19.556], [10.564, 8.3, 19.111], [2.837, 0.086, 15.537], [5.668, 6.863, 19.411], [5.363, 2.406, 19.763], [7.262, 4.341, 23.776], [7.27, 5.941, 20.126], [3.688, 6.345, 15.004], [4.797, 3.855, 15.85], [5.163, 5.413, 17.939], [10.762, 4.34, 23.778], [8.969, 7.041, 19.586], [3.76, 4.341, 23.778], [7.617, 8.51, 20.168], [8.769, 5.681, 16.293], [9.566, 6.248, 17.788], [2.256, 1.393, 14.159], [8.437, 3.49, 17.701], [5.108, 8.944, 19.283], [5.702, 2.016, 17.817], [4.806, 1.381, 12.225], [7.847, 8.551, 16.618], [6.567, 6.996, 11.762], [2.021, 6.544, 17.578], [6.74, 9.724, 19.363], [2.733, 7.237, 12.394], [2.085, 3.996, 15.789], [7.308, 4.958, 15.805], [8.975, 2.177, 16.642], [4.159, 2.719, 13.775], [1.194, 2.039, 12.321], [0.51, 3.653, 13.554], [6.015, 9.541, 12.152], [2.699, 7.486, 14.113], [10.46, 2.388, 15.795], [3.616, 10.088, 18.754]]}, "run_times": ["melt and quench of 2 cells with the learned potential PET-MAD, 64 runs (167 atoms): 2,115 to 6,260 s each on 4 vCPUs (AMD EPYC, Intel Xeon).", "r²SCAN relaxation in VASP, 127 runs (167 atoms): 898 to 16,058 s each on 16 vCPUs (AMD EPYC, Intel Xeon).", "HSE06 single point in VASP, 4 runs (167 atoms): 1,691 to 2,529 s each on 16 vCPUs (AMD EPYC).", "r²SCAN relaxation in VASP, with no result as it passed its time limit: 24,004 s on 16 vCPUs (AMD EPYC)."]}